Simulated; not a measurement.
{"formula": "CaCu8Sn3", "space_group": "P3m1", "property": "optical response and colour of a metal", "method": {"name": "r²SCAN", "program": "dft", "known_error": "In our tests on 21 metals, its reflectance near 633 nm missed the measured one by 4 percentage points in the median, but by 19 to 28 in copper, TiN and AuAl₂, and in an earlier test by 38 in VN."}, "notes": ["The spectrum is that of independent particles, without local fields or spin–orbit coupling. The free electrons' damping isn't calculated, but taken as 0.1 eV. The transitions between bands are smeared by 0.1 eV, and their lifetimes, which would smooth peaks and dips, are left out.", "A reflectance is a flat surface's at normal incidence, and the colour is that of its mirror reflection in daylight. They and ε are means over polarisations. The film is free-standing and has that mean ε, and the sunlight is AM1.5G. The sphere is far smaller than the wavelength, and a value for a range is a mean over photon energy.", "r²SCAN puts the filled d bands of Cu too high, so any transitions from them begin too low, in a true metal by some tenths of an eV.", "The lowest plasmon is taken as the first energy at which ε₁ rises through zero with an ε₂ under 2, or under 5 if that zero is sharp. The strongest peak of energy loss can lie far higher. Over 8 eV ε₁ often grazes zero, so the plasmon can be many eV wide, and another zero could have counted. Its energy hasn't been tested against measurement.", "The remaining notes are on the crystal's structure and ground state.", "r²SCAN puts grey tin, the reference for Sn, about 0.1 eV per atom too far below white tin, the metal (against the real difference in Mehl et al., arXiv:2010.07168). So a metal's formation energy can be about 0.1 eV too high for each Sn atom, as our fit to measured intermetallics also finds, with a wide scatter. That changes its energy above the hull only where elemental Sn is a competing phase."], "values": {"unscreened_plasma_energy_of_free_electrons_eV": 4.42, "least_unscreened_plasma_energy_over_polarisations_eV": 4.18, "polarisation_of_plasmon_and_onset": "none, as they are those of the mean ε", "lowest_plasmon_eV": 13.75, "interband_onset_eV": null, "reflectance_percent": {"450 nm": 66, "550 nm": 69, "633 nm": 73, "650 nm": 73}, "permittivity_at_633_nm": {"ε1": -18, "ε2": 25}, "interband_ε2": {"0.5 eV": 113, "0.75 eV": 73, "1 eV": 69, "1.25 eV": 57, "1.5 eV": 41, "2 eV": 23, "3 eV": 11, "5 eV": 7.0}, "plasmonic_quality_−ε1/ε2_at_633_nm": 0.72, "colour_CIELAB": {"L*": 87, "a*": 1, "b*": 3, "C*": 4}, "sunlight_absorbed_by_an_opaque_piece_percent": 28, "daylight_through_a_10_nm_film_percent": 19, "width_of_hyperbolic_range_eV": 0.0, "absorption_of_a_small_sphere_in_water_um2_per_um3": {"400 to 700 nm": 14, "700 to 1350 nm": 2.7}, "mean_interband_ε2_from_800_to_2500_nm": 67}, "structure": {"cell": {"a": 5.081, "c": 8.307}, "sites": [["Ca", "1a", 0, 0, 0], ["Cu", "1b", "1/3", "2/3", 0.0687], ["Cu", "1b", "1/3", "2/3", 0.5651], ["Cu", "3d", 0.1661, 0.8339, 0.3222], ["Cu", "3d", 0.5, 0.5, 0.8097], ["Sn", "1a", 0, 0, 0.6247], ["Sn", "1c", "2/3", "1/3", 0.1224], ["Sn", "1c", "2/3", "1/3", 0.5066]], "relaxed_in": "r²SCAN", "starting_structure": "a calculated one from the Alexandria database"}, "ground_state": {"method": "r²SCAN", "program": "dft", "energy_above_hull_meV_per_atom": 126, "magnetic_order": "none"}, "notes_on_the_results": {"notes": ["The free electrons' plasma energy is 4.42 eV (4.5 across c and 4.2 along c). With the transitions between bands, the lowest plasmon lies at 13.75 eV, where the mean ε₁ rises through zero and ε₂, with the free electrons' part, is 0.77.", "The mean ε₂ of the transitions between bands is already over 1 at 0.3 eV, the lowest energy that is looked at, so no onset is given. A clear window, in which it stays under 1 just above the plasmon, is looked for only where the plasmon lies under 5 eV.", "At 633 nm, depending on the polarisation, it reflects 70% across c and 78% along c, a contrast of 7 points by the unrounded values.", "The absorption of a small sphere of it in water has no strong, clear peak between 0.5 and 5 eV, but rises to 76 μm² per μm³ by 5 eV. The sphere's plasmon needs ε₁ near −3.5 and a small ε₂.", "From 0.61 eV to 0.84 eV, ε₁ is negative for one polarisation and positive for another. But to count as hyperbolic it has to be larger in size than ε₂ in both, and no such range is 0.05 eV wide. Within that stretch it comes nearest at 0.72 eV, where ε is −23 + 67i across c and 12 + 102i along c."]}, "run_times": {"this_property": ["r²SCAN single point with independent-particle optics (12 atoms, 450 k-points, 166 bands, k·p interpolation between the k-points): 77 s on 4 vCPUs (AMD EPYC)."]}}